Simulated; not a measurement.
{"formula": "Rb3ScU2Se6", "space_group": "C2/m", "property": "relaxed structure and formation energy", "method": {"name": "r²SCAN+rVV10", "program": "dft", "known_error": "On compounds of Pa to Cm in our tests, with or without rVV10, it missed over 50 measured formation enthalpies by 0.07 to 0.08 eV per atom and 147 volumes by 2.2% on average. Its competing phases and elements may have used any of our builds. Put on one zero, their energies agreed within 0.13 meV per atom in nine of ten, but about one magnetic run in fifty ended in another state."}, "notes": ["A learned potential took the relaxation's first steps, and DFT finished it. No distortion of lower symmetry was looked for, except any that an order of spins or orbitals brings, so the crystal may be unstable against one.", "The hull is built from a list of measured and predicted phases of these elements, in the same method. Most of those were relaxed by a learned potential and then loosely by DFT, which in a few left the potential's cell as it was.", "In our tests the cohesive energies of 22 transition metals missed by 0.4 eV per atom on average, and a compound carries its elements' errors in proportion.", "In our tests the cohesive energies of Th to Cm missed by up to 1 eV per atom.", "A label such as Rb1 counts that element's sites, in the structure's order.", "The formation energy is relative to bcc Rb, hcp Sc (ferromagnetic in r²SCAN+rVV10, unlike the real metal; the moments lower that metal by about 40 meV per Sc atom), α-U and trigonal Se.", "Our list of phases has no other structure of this formula, so none was compared.", "A partly filled 5f shell has several states in r²SCAN, and a calculation can end in one that is up to 0.1 eV per atom above the lowest, with another gap and another ranking of the magnetic orders.", "The moments on uranium are the spins alone, without the orbital moment, which opposes the spin and is usually as large or larger. The real moments on uranium, and their order, may be quite different, or they may vanish.", "Uranium has no stable isotope, so this crystal is radioactive.", "r²SCAN+rVV10 can choose the wrong magnetic order, or give one to a crystal that really has none."], "caution": "Some of these results are doubtful; see the notes after them.", "values": {"formation_energy_eV_per_atom": -1.689, "energy_above_hull_meV_per_atom": 11, "cohesive_energy_eV_per_atom": 4.6, "band_gap_eV": 0.12, "gap_is_direct": true, "least_direct_gap_eV": 0.12, "density_g_per_cm3": 5.69, "volume_Å3_per_atom": 30.45, "magnetic_order": "ferromagnetic", "kind_of_order_is_decided_in_this_method": false, "net_moment_μB_per_formula_unit": 6.0, "dimensions_of_bonding": 3, "is_polar": false, "nearest_neighbours_Å": {"Sc–Se": 2.78, "U–Se": 2.95, "Rb–Se": 3.37}, "neighbours": {"Rb1": "6 Se (4 at 3.37 and 2 at 3.50 Å) [RbSe₆ octahedron, angles 73 to 107°]", "Rb2": "6 Se (2 at 3.38, 2 at 3.39 and 2 at 3.48 Å) [RbSe₆ octahedron, angles 72 to 105°]", "Sc": "6 Se (4 at 2.78 and 2 at 2.79 Å) [ScSe₆ octahedron]", "U": "6 Se at 2.95 Å [USe₆ octahedron, angles 82 to 95°]", "Se1": "1 Sc at 2.79 Å, 2 U at 2.95 Å and 3 Rb (2 at 3.39 and 1 at 3.50 Å)", "Se2": "1 Sc at 2.78 Å, 2 U at 2.95 Å and 3 Rb (1 at 3.37, 1 at 3.38 and 1 at 3.48 Å)"}, "lowest_mixture_of_other_formulas": [{"formula": "RbUSe2", "space_group": "R-3m", "share_of_atoms": 0.667, "formation_energy_eV_per_atom": -1.616, "structure_is_from": "Alexandria"}, {"formula": "RbScSe2", "space_group": "R-3m", "share_of_atoms": 0.333, "formation_energy_eV_per_atom": -1.867, "structure_is_by_analogy": true}], "energy_above_that_mixture_meV_per_atom": 11}, "structure": {"cell": {"a": 7.309, "b": 12.651, "c": 8.27, "beta": 107.16}, "sites": [["Rb", "2a", 0, 0, 0], ["Rb", "4g", 0, 0.3297, 0], ["Sc", "2d", 0, 0.5, 0.5], ["U", "4h", 0, 0.1661, 0.5], ["Se", "4i", 0.2509, 0, 0.6986], ["Se", "8j", 0.2234, 0.3421, 0.6969]], "relaxed_in": "r²SCAN+rVV10", "before_relaxation": {"source": "a calculated one from the Alexandria database", "space_group": "C2/m", "cell": {"a": 7.241, "b": 12.542, "c": 8.391, "beta": 106.73}, "sites": [["Rb", "2a", 0, 0, 0], ["Rb", "4g", 0, 0.3319, 0], ["Sc", "2d", 0, 0.5, 0.5], ["U", "4h", 0, 0.1665, 0.5], ["Se", "4i", 0.2428, 0, 0.6949], ["Se", "8j", 0.226, 0.3388, 0.6944]]}}, "notes_on_the_results": {"notes": ["Through its 6 Se, Sc shares edges with 6 U. Through its 6 Se, U shares edges with 3 Sc and 3 U. That count leaves out Rb.", "The magnetic order is undecided, since an order that lay near or below parallel spins in rougher runs has no final run on this structure.", "The band gap is direct, at the zone-boundary point k = (0, 1, 0). Both edges of the gap belong to the majority spin. r²SCAN puts the filled 5f levels of uranium too high and the empty ones too low, so the real gap may be much wider than r²SCAN's. Here k is in the reciprocal axes of the conventional cell.", "Its bands and formation energy have no values with spin–orbit coupling, since the further runs for that didn't find the crystal's gap again, even without the coupling. In r²SCAN+rVV10 their gaps are none with it and 0.06 eV without it, on their own k-mesh."]}, "run_times": {"relaxation_and_ground_state": ["The learned potential PET-OMat, first guess at the structure, which DFT may not use (12 atoms): 8 s on 4 vCPUs (AMD EPYC).", "r²SCAN+rVV10 single point (12 atoms, 24 k-points, spin-polarised): 3.6 min on 4 vCPUs (Intel Xeon).", "r²SCAN+rVV10 single point, 13 runs (spin-polarised): from 54 s (12 atoms, 160 k-points, light settings) to 6.7 min (24 atoms, 96 k-points, light settings) on 16 vCPUs, summing to 38 min.", "r²SCAN+rVV10 relaxation (12 atoms, 108 k-points, spin-polarised, 6 steps): 5.3 min on 16 vCPUs (Intel Xeon).", "r²SCAN+rVV10 relaxation, 2 runs (24 atoms, spin-polarised): 20 min (32 k-points, 4 steps) and 26 min (64 k-points, 2 steps) on 32 vCPUs (Intel Xeon).", "r²SCAN+rVV10 single point, 11 runs: from 15 s (12 atoms, 160 k-points, light settings) to 6.5 min (24 atoms, 90 k-points, spin-polarised, light settings) on 16 vCPUs (Intel Xeon), summing to 33 min.", "r²SCAN+rVV10 relaxation, with its SCF unconverged, 2 runs (24 atoms, spin-polarised): 10 min (32 k-points) and 10 min (64 k-points) on 16 vCPUs (Intel Xeon).", "r²SCAN+rVV10 single point with band energies, 3 runs (12 atoms, spin-polarised): from 45 s (48 k-points, bands at 13 k-points) to 95 s (120 k-points, bands at 197 k-points) on 16 vCPUs (Intel Xeon), summing to 3.6 min.", "r²SCAN+rVV10+SOC single point with band energies (12 atoms, 48 k-points, bands at 13 k-points): 97 s on 16 vCPUs (AMD EPYC).", "Together these used 52 vCPU-hours."]}}